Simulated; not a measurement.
{"formula": "CsKSnS3", "space_group": "C2/m", "property": "electric field gradients and quadrupole couplings", "method": {"name": "r²SCAN+rVV10", "program": "dft", "known_error": "In our tests on 74 crystals, 83 quadrupole couplings of various elements lay typically 10% from the measured ones, and within 25% four times in five, though small ones can be far off."}, "notes": ["The gradients are for atoms at rest. Vzz is the tensor's principal value of largest size. A coupling is the size of eQVzz/h, for the isotope's tabulated quadrupole moment Q (Stone, IAEA, INDC(NDS)-0833, 2021). A site's number counts its element's sites in the structure's order.", "Spin–orbit coupling is left out, which can move the gradients at and beside Sn. In our tests it moved some heavy elements' by next to nothing, and Bi's in Bi₂Se₃ by over half.", "The remaining notes are on the crystal's structure and ground state.", "The gap in r²SCAN+rVV10 is typically 20 to 30% too narrow, by our tests."], "caution": "Some of these results are doubtful; see the notes after them.", "structure": {"cell": {"a": 13.973, "b": 7.023, "c": 10.034, "beta": 127.78}, "sites": [["Cs", "4i", 0.1901, 0, 0.8191], ["K", "4i", 0.4192, 0, 0.6384], ["Sn", "4i", 0.1317, 0, 0.1997], ["S", "4g", 0, 0.2575, 0], ["S", "4i", 0.1295, 0, 0.4302], ["S", "4i", 0.3195, 0, 0.2527]], "relaxed_in": "r²SCAN+rVV10", "starting_structure": "a calculated one from the Open Quantum Materials Database"}, "values": {"sites": {"Cs": {"Vzz_1e21_V_per_m2": 5.33, "asymmetry": 0.12, "isotope": "133Cs", "quadrupole_coupling_size_MHz": 0.442, "highest_NQR_line_MHz": 0.095}, "K": {"Vzz_1e21_V_per_m2": -0.82, "asymmetry": 0.51, "Vzz_axis": "at 30° to its shortest bond (to S)", "isotope": "39K", "quadrupole_coupling_size_MHz": 1.19, "highest_NQR_line_MHz": 0.621}, "Sn": {"Vzz_1e21_V_per_m2": -14.5, "asymmetry": 0.93}, "S1": {"Vzz_1e21_V_per_m2": -12.3, "asymmetry": 0.52, "isotope": "33S", "quadrupole_coupling_size_MHz": 20.6, "highest_NQR_line_MHz": 10.8}, "S2": {"Vzz_1e21_V_per_m2": 16.2, "asymmetry": 0.15, "isotope": "33S", "quadrupole_coupling_size_MHz": 27.2, "highest_NQR_line_MHz": 13.6}, "S3": {"Vzz_1e21_V_per_m2": 16.1, "asymmetry": 0.08, "isotope": "33S", "quadrupole_coupling_size_MHz": 27.0, "highest_NQR_line_MHz": 13.5}}}, "ground_state": {"method": "r²SCAN+rVV10", "program": "dft", "energy_above_hull_meV_per_atom": 0, "magnetic_order": "none"}, "notes_on_the_results": {"notes": ["Where the asymmetry is near 1, Vzz's sign and axis say little.", "The remaining notes are on the crystal's structure and ground state.", "The crystal's relaxation began in space group P-1 with 12 atoms in the primitive cell, and ended within 0.03 Å of the higher symmetry of space group C2/m."]}, "run_times": {"this_property": ["r²SCAN+rVV10 single point with electric field gradients (12 atoms, 120 k-points): 6 s on 16 vCPUs (AMD EPYC)."]}}